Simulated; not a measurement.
{"formula": "BN", "space_group": "P6_3/mmc", "property": "a dopant's or impurity's charge states, levels and formation energy", "of": {"defect": "Si on B's site"}, "series": ["Guests on B's site in BN (P6_3/mmc)", "Si on B's site in different crystals"], "results": {"r²SCAN+rVV10": {"method": {"name": "r²SCAN+rVV10 supercell at one k-point, searched from several starting structures in PBEsol, corrected for its size, and set against HSE06's band edges, with the energies of the states that are stable or nearly so from a larger supercell of 200 atoms", "program": "VASP 6.6.1 for the supercells and the alignment of the band edges, and our DFT code for the host's permittivities, gap in HSE06 and competing phases, with our own scripts for the search, the relaxations and the size correction", "known_error": "As it's run here, 16 levels of single donors were 0.12 eV from measured ones on average, or 39% of their mean depth. It gave no value for 4 more, which may be the harder ones. The tests of the method as it's run here weren't blind: the calculation, and our rules for which values count, were refined after results on those cases had been seen, though nothing was fitted to them. With earlier builds and no larger supercell, a blind test missed our pass mark on 20 donors, whose depths were 0.15 eV from measured ones on average (75% of the mean depth). Formation energies were checked only for 8 interstitial 3d metals in Si, and were 0.43 eV (16%) from measured ones on average, and mostly too low.", "formation_energies": "They are VASP's, all lowered by 0.02 eV, which is our DFT code's difference from it on single points at a charge of +1, each with its own elements. That is because VASP's PAW files here are lighter."}, "values": {"host_band_gap_in_HSE06_eV": 5.51, "stable_charges": [1, 0, -1], "transition_levels": [{"charges": "+1/0", "above_valence_band_eV": 3.56, "below_conduction_band_eV": 1.96}, {"charges": "0/-1", "above_valence_band_eV": 3.68, "below_conduction_band_eV": 1.83}], "formation_energy_with_fermi_level_at_valence_band_top_eV": {"+1": -0.38, "0": 3.17, "-1": 6.86}, "formation_energy_with_fermi_level_in_mid_gap_eV": 2.37, "growth_for_these_energies": {"favours_the_defect": "most", "chemical_potentials_from_elements_at_0_K_eV": {"Si": 0.0, "B": -0.47}, "in_equilibrium_with": ["elemental Si", "solid Si₃N₄ from the Materials Project"]}, "unpaired_electrons": {"+1": 0, "0": 1, "-1": 0}, "capture_of_a_carrier": {"charge_before": 0, "captures": "hole", "zero_phonon_line_eV": 3.56, "relaxation_energy_eV": 1.81, "mean_phonon_energy_meV": 58, "huang_rhys_factor": 31.1, "classical_barrier_to_nonradiative_capture_eV": 0.42, "emission_peak_if_radiative_eV": 1.74, "emission_width_at_300_K_eV": 0.85}}, "bader_charges": {"method": "Bader's partition of r²SCAN+rVV10's density in our DFT code, on VASP's structures and spins, in units of e. They are usually much smaller than formal charges.", "by_the_cell's_charge": {"+1": {"guest": 3.21, "atom_that_it_replaces": 2.31, "nearest_neighbours": [{"element": "N", "count": 4, "mean_charge": -2.36, "in_the_perfect_crystal": -2.31}]}, "0": {"guest": 2.46, "atom_that_it_replaces": 2.31, "nearest_neighbours": [{"element": "N", "count": 3, "mean_charge": -2.36, "in_the_perfect_crystal": -2.31}]}, "−1": {"guest": 2.28, "atom_that_it_replaces": 2.31, "nearest_neighbours": [{"element": "N", "count": 3, "mean_charge": -2.35, "in_the_perfect_crystal": -2.31}]}}}, "second_code": {"method": "Our DFT code repeated the stable states in r²SCAN+rVV10 as single points on VASP's structures and spins, with its own PAW files and its own energies of the elements. It then searched each for a lower electronic state, with the spin free and the atoms held. The structures, the band edges, any change in a larger supercell and any hydrogen-like estimate are taken from the first calculation, so those aren't checked.", "levels_above_valence_band": {"(+1/0)": {"VASP_eV": 3.56, "dft_eV": 3.56, "difference_as_percent_of_the_gap": 0.0}, "(0/−1)": {"VASP_eV": 3.68, "dft_eV": 3.71, "difference_as_percent_of_the_gap": 0.5}}, "formation_energy_from_the_elements_in_mid_gap": {"VASP_eV": 2.86, "dft_eV": 2.84, "difference_as_percent": -0.7}, "search_by_charge": {"+1": "It found no state more than 0.05 eV lower.", "0": "It found no state more than 0.05 eV lower.", "−1": "It found no state more than 0.05 eV lower."}}, "g0w0": {"method": "Our DFT code ran G₀W₀ from r²SCAN, without spin–orbit coupling, on the host's own cell, with a k-mesh of 6×6×2, and on the defect's closed shells, with the supercell's 96 sites and one k-point. A closed shell's quasiparticle gives the level with the atoms held, and our own code corrects that for the cell's size, taking its charge as a point. VASP's energy of the relaxation that follows is added where an electron leaves, and subtracted where one arrives. A level that takes several electrons at once is the mean of its steps. These levels weren't converged in the cell's size or checked against measurements, and a d or f level can depend strongly on the functional from which G₀W₀ starts.", "host's_gap_eV": 6.34, "levels": {"(+1/0)": {"r²SCAN+rVV10's_level_as_percent_of_HSE06's_gap": 64, "G₀W₀'s_level_above_its_valence_band_eV": 4.06, "as_percent_of_its_gap": 64, "steps": [{"from_charge": 1, "to_charge": 0, "G₀W₀'s_level_with_the_atoms_held_eV": 5.52, "r²SCAN+rVV10's_relaxation_energy_eV": 1.44, "change_in_a_larger_supercell_eV": -0.02}]}, "(0/−1)": {"r²SCAN+rVV10's_level_as_percent_of_HSE06's_gap": 67, "G₀W₀'s_level_above_its_valence_band_eV": 3.91, "as_percent_of_its_gap": 62, "steps": [{"from_charge": -1, "to_charge": 0, "G₀W₀'s_level_with_the_atoms_held_eV": 2.53, "r²SCAN+rVV10's_relaxation_energy_eV": 1.47, "change_in_a_larger_supercell_eV": -0.09}]}}}}, "HSE06": {"method": {"name": "HSE06 supercell at one k-point, with the atoms relaxed from where r²SCAN+rVV10 left them after a search in PBEsol, and corrected for its size, with r²SCAN+rVV10's changes of energy in a larger supercell of 200 atoms", "program": "Our DFT code, after the semilocal runs in VASP 6.6.1, with our own scripts for the search, the relaxations and the size correction", "known_error": "As it's run here, 19 levels of single donors were 0.10 eV from measured ones on average, or 32% of their mean depth. It gave no value for 1 more, which may be the harder ones. The tests of the method as it's run here weren't blind: the calculation, and our rules for which values count, were refined after results on those cases had been seen, though nothing was fitted to them. With an earlier build of VASP, no larger supercell and the atoms held, a blind test missed our pass mark on 20 donors, whose depths were 0.13 eV from measured ones on average (59% of the mean depth)."}, "values": {"host_band_gap_eV": 5.51, "stable_charges": [1, 0, -1], "transition_levels": [{"charges": "+1/0", "above_valence_band_eV": 3.67, "below_conduction_band_eV": 1.85}, {"charges": "0/-1", "above_valence_band_eV": 3.68, "below_conduction_band_eV": 1.83}], "capture_of_a_carrier": {"charge_before": 0, "captures": "hole", "zero_phonon_line_eV": 3.67, "relaxation_energy_eV": 1.96, "mean_phonon_energy_meV": 63, "huang_rhys_factor": 31.0, "classical_barrier_to_nonradiative_capture_eV": 0.37, "emission_peak_if_radiative_eV": 1.71, "emission_width_at_300_K_eV": 0.91}}}, "DD-RSH-CAM": {"method": {"name": "DD-RSH-CAM supercell at one k-point, with the atoms relaxed from where r²SCAN+rVV10 left them after a search in PBEsol, and corrected for its size, with r²SCAN+rVV10's changes of energy in a larger supercell of 200 atoms", "program": "Our DFT code, after the semilocal runs in VASP 6.6.1, with our own scripts for the search, the relaxations and the size correction", "known_error": "As it's run here, 20 levels of single donors were 0.15 eV from measured ones on average, or 50% of their mean depth, and mostly too deep. The tests of the method as it's run here weren't blind: the calculation, and our rules for which values count, were refined after results on those cases had been seen, though nothing was fitted to them. With an earlier build of VASP, no larger supercell and the atoms held, a blind test missed our pass mark on 17 donors, whose depths were 0.19 eV from measured ones on average (79% of the mean depth)."}, "values": {"host_band_gap_eV": 6.73, "stable_charges": [1, 0, -1], "transition_levels": [{"charges": "+1/0", "above_valence_band_eV": 4.35, "below_conduction_band_eV": 2.38}, {"charges": "0/-1", "above_valence_band_eV": 4.62, "below_conduction_band_eV": 2.11}], "capture_of_a_carrier": {"charge_before": 0, "captures": "hole", "zero_phonon_line_eV": 4.35, "relaxation_energy_eV": 1.92, "mean_phonon_energy_meV": 65, "huang_rhys_factor": 29.4, "classical_barrier_to_nonradiative_capture_eV": 0.77, "emission_peak_if_radiative_eV": 2.43, "emission_width_at_300_K_eV": 0.9}}}}, "agreement": "The functionals r²SCAN+rVV10, HSE06 and DD-RSH-CAM agree that this defect can turn positive (a donor level) or negative (an acceptor level), and that it is stable at a charge of +1, 0 and −1. A level counts here however deep it is, and needn't dope the crystal. Of the levels that can be compared, (+1/0) differs most: r²SCAN+rVV10, HSE06 and DD-RSH-CAM put it 65%, 67% and 65% of the way up their gaps, and differ by 2% of the gap. These results aren't independent: the hybrids start from r²SCAN+rVV10's structures and spins, or from each other's, and try no other charge, and r²SCAN+rVV10 takes HSE06's band edges.", "formation_energy_from_the_elements_in_mid_gap": {"about": "The guest comes from its element at 0 K, and any atom that it replaces returns to its own, so no compound limits their chemical potentials. The Fermi level is in the middle of HSE06's gap, and each method has its own lowest charge there. The elements have r²SCAN's structures and magnetic orders in each method, but for weak moments and moves worth under 0.05 eV, and any change that r²SCAN found in a larger supercell is added in each. Unless it's noted otherwise, the r²SCAN and rev-vdW-DF2 values are VASP's, shifted by our DFT code's difference from it on single points in r²SCAN. The HSE06 value comes from the same code and supercells as its levels, with no dispersion forces. The rev-vdW-DF2 value comes from single points in VASP on r²SCAN's structures and spins, at each charge within 0.5 eV of the lowest in r²SCAN. HSE06's and rev-vdW-DF2's formation energies haven't been checked against measurements.", "r²SCAN+rVV10": {"program": "VASP, shifted towards our DFT code", "charge": 1, "energy_eV": 2.84}, "HSE06": {"program": "our DFT code", "charge": 1, "energy_eV": 2.91, "by_charge_with_fermi_level_at_valence_band_top_eV": {"+1": 0.15, "0": 3.82, "−1": 7.5}}, "rev-vdW-DF2": {"program": "VASP, shifted towards our DFT code", "charge": 1, "energy_eV": 3.08}, "agreement": {"on_the_sign": "they agree", "spread_eV": 0.24, "spread_as_percent_of_the_mean_size": 8}}, "explaining_quantities": {"about": "These are for the first supercell, and the charges that came out stable, except those whose energy is only an estimate. Each functional relaxes from the last one's structure, and stops once it's predicted to gain under 8 meV more (16 in r²SCAN, after its first step), so distances may be a few hundredths of an Å off its own minimum, or still the last one's. One k-point can split bonds that should be equal, by as much as 6% for a soft centre in a narrow gap, and so a splitting of that size doesn't show a real distortion. A guest's move off its site may be false too. Orbitals are Kohn–Sham ones at the supercell's one k-point, which misses the band edges, and count from that functional's own valence-band top with no correction for the cell's charge, so they aren't transition levels. The nearest atoms needn't all be bonded.", "host_band_edges_on_r²SCAN+rVV10's_structure_with_the_mean_potentials_aligned": {"r²SCAN+rVV10": {"valence_band_top_eV": 0.0, "conduction_band_bottom_eV": 4.76}, "HSE06": {"valence_band_top_eV": -0.55, "conduction_band_bottom_eV": 4.96}}, "host_static_permittivity_in_r²SCAN_principal_values": [3.2, 6.3, 6.3], "r²SCAN+rVV10": {"moments_and_shares": "within VASP's atomic spheres", "nearest_atoms_of_the_replaced_atom_Å": {"N": [1.44, 1.44, 1.44]}, "by_charge": {"+1": {"nearest_atoms_Å": {"N": [1.65, 1.65, 1.65, 1.94]}, "guest_off_its_site_Å": 0.82, "largest_move_of_a_host_atom_Å": 0.5, "the_cell's_moment_μB": 0, "highest_filled_orbital": {"eV": -0.11, "percent_on_the_guest": 0}, "lowest_empty_orbital": {"eV": 4.66, "percent_on_the_guest": 10}}, "0": {"nearest_atoms_Å": {"N": [1.67, 1.67, 1.68]}, "guest_off_its_site_Å": 0.55, "largest_move_of_a_host_atom_Å": 0.34, "the_cell's_moment_μB": 1, "moment_on_the_guest_μB": 0.26, "highest_filled_orbital": {"eV": 2.14, "percent_on_the_guest": 40}, "lowest_empty_orbital": {"eV": 4.31, "percent_on_the_guest": 45}}, "-1": {"nearest_atoms_Å": {"N": [1.72, 1.74, 1.74]}, "guest_off_its_site_Å": 0.88, "largest_move_of_a_host_atom_Å": 0.53, "the_cell's_moment_μB": 0, "highest_filled_orbital": {"eV": 1.83, "percent_on_the_guest": 22}, "lowest_empty_orbital": {"eV": 5.07, "percent_on_the_guest": 2}}}}, "HSE06": {"moments_and_shares": "Hirshfeld's and Voronoi's, in our DFT code", "nearest_atoms_of_the_replaced_atom_Å": {"N": [1.44, 1.44, 1.44]}, "by_charge": {"+1": {"nearest_atoms_Å": {"N": [1.66, 1.66, 1.66, 1.95]}, "guest_off_its_site_Å": 0.83, "largest_move_of_a_host_atom_Å": 0.49, "the_cell's_moment_μB": 0, "highest_filled_orbital": {"eV": -0.12, "percent_on_the_guest": 0}, "lowest_empty_orbital": {"eV": 5.46, "percent_on_the_guest": 6}}, "0": {"nearest_atoms_Å": {"N": [1.68, 1.69, 1.69]}, "guest_off_its_site_Å": 0.56, "largest_move_of_a_host_atom_Å": 0.31, "the_cell's_moment_μB": 1, "moment_on_the_guest_μB": 0.51, "highest_filled_orbital": {"eV": 2.26, "percent_on_the_guest": 44}, "lowest_empty_orbital": {"eV": 4.91, "percent_on_the_guest": 43}}, "-1": {"nearest_atoms_Å": {"N": [1.73, 1.75, 1.75]}, "guest_off_its_site_Å": 0.89, "largest_move_of_a_host_atom_Å": 0.52, "the_cell's_moment_μB": 0, "highest_filled_orbital": {"eV": 1.95, "percent_on_the_guest": 21}, "lowest_empty_orbital": {"eV": 5.84, "percent_on_the_guest": 4}}}}, "DD-RSH-CAM": {"moments_and_shares": "Hirshfeld's and Voronoi's, in our DFT code", "nearest_atoms_of_the_replaced_atom_Å": {"N": [1.44, 1.44, 1.44]}, "by_charge": {"+1": {"nearest_atoms_Å": {"N": [1.66, 1.66, 1.66, 1.95]}, "guest_off_its_site_Å": 0.81, "largest_move_of_a_host_atom_Å": 0.5, "the_cell's_moment_μB": 0, "highest_filled_orbital": {"eV": -0.12, "percent_on_the_guest": 0}, "lowest_empty_orbital": {"eV": 6.69, "percent_on_the_guest": 6}}, "0": {"nearest_atoms_Å": {"N": [1.67, 1.67, 1.67]}, "guest_off_its_site_Å": 0.51, "largest_move_of_a_host_atom_Å": 0.27, "the_cell's_moment_μB": 1, "moment_on_the_guest_μB": 0.51, "highest_filled_orbital": {"eV": 2.5, "percent_on_the_guest": 46}, "lowest_empty_orbital": {"eV": 6.22, "percent_on_the_guest": 42}}, "-1": {"nearest_atoms_Å": {"N": [1.72, 1.74, 1.74]}, "guest_off_its_site_Å": 0.86, "largest_move_of_a_host_atom_Å": 0.51, "the_cell's_moment_μB": 0, "highest_filled_orbital": {"eV": 2.18, "percent_on_the_guest": 23}, "lowest_empty_orbital": {"eV": 7.06, "percent_on_the_guest": 4}}}}}, "structure": {"host": {"relaxed_in": "r²SCAN+rVV10", "relaxed_by": "our DFT code", "cell": {"a": 2.501, "c": 6.529}, "sites": [["B", "2c", "1/3", "2/3", 0.25], ["N", "2d", "1/3", "2/3", 0.75]], "starting_structure": "a measured one from the Crystallography Open Database"}, "defect_in_r²SCAN+rVV10": {"supercell_vectors_Å": [[3.751, -6.497, 6.529], [-7.502, 0.0, 6.529], [-5.001, -8.662, 0.0]], "the_16_nearest_atoms_from_the_guest_by_charge_Å": {"+1": [["N", 0.0, 1.57, 0.51], ["N", 1.36, -0.79, 0.5], ["N", -1.36, -0.79, 0.5], ["N", 0.0, 0.0, -1.94], ["B", 1.27, 2.21, 0.73], ["B", -1.28, -2.2, 0.73], ["B", -1.27, 2.21, 0.71], ["B", -2.55, -0.01, 0.72], ["B", 2.55, -0.01, 0.71], ["B", 1.29, -2.21, 0.72], ["B", 1.29, -0.75, -2.3], ["B", -1.29, -0.74, -2.31], ["B", 0.0, 1.48, -2.31], ["N", 2.5, 1.44, 0.73], ["N", -2.51, 1.44, 0.72], ["N", 0.0, -2.89, 0.74]], "0": [["N", 1.36, -0.83, -0.51], ["N", -1.35, -0.83, -0.53], ["N", 0.0, 1.51, -0.72], ["B", 1.27, 2.16, -0.69], ["B", -1.27, 2.17, -0.67], ["B", -2.55, -0.06, -0.6], ["B", 2.55, -0.06, -0.58], ["B", -1.28, -2.24, -0.57], ["B", 1.29, -2.25, -0.55], ["N", -2.5, 1.4, -0.6], ["N", 2.51, 1.39, -0.6], ["N", 0.0, -2.94, -0.53], ["N", 0.0, -0.05, 3.05], ["B", 0.0, 1.39, 2.9], ["B", 1.25, -0.77, 2.91], ["B", -1.25, -0.77, 2.91]], "-1": [["N", 0.0, 1.22, -1.21], ["N", 1.33, -1.03, -0.44], ["N", -1.33, -1.04, -0.42], ["B", 0.0, 1.0, 1.93], ["B", -1.25, 1.9, -1.06], ["B", 1.26, 1.9, -1.09], ["B", -2.52, -0.31, -0.72], ["B", 2.53, -0.31, -0.73], ["N", 0.0, -0.32, 2.75], ["B", -1.26, -2.46, -0.6], ["B", 1.27, -2.46, -0.59], ["N", -2.49, 1.14, -0.87], ["N", 2.5, 1.14, -0.9], ["B", 1.24, -1.02, 2.67], ["B", -1.24, -1.02, 2.69], ["N", -1.25, 1.85, 2.2]]}}}, "notes": {"on all the methods": ["Charges from +1 to −1 were calculated, in a supercell of 96 atoms whose images lie 9.9 Å apart. There, at one mean-value k-point, away from Γ, VASP relaxed 27 defect structures with PBEsol, and then, with r²SCAN+rVV10, the best at each charge that the defect held. A relaxation stops, often at its first step in the second functional, once it is predicted to gain under 4 meV more in the first or 8 meV in the second (16 after its first step), and that gain is counted. One that runs out of steps may have up to 50 meV left. The size correction (after Kumagai and Oba) uses a static permittivity of 3.2 to 6.3 by axis. Of the structures in PBEsol, 12 began from random distortions, at charges of +1, 0 and −1. Where PBEsol left other forms near the best there, the lowest few were relaxed in r²SCAN+rVV10 too. Last, six in PBEsol began from the best structure of a nearby charge. That stage found no clearly lower state that is counted.", "Each layer's mean position in its plane was held, since in a supercell one defect can make whole layers slide, as it couldn't in a large crystal.", "Only the nearest neighbours are listed, so longer bonds may be left out.", "Every value leaves out spin–orbit coupling, which in r²SCAN+rVV10 hardly changes the host's gap.", "The host was relaxed with its symmetry kept. On a coarser k-mesh that both codes took, VASP's gap with the supercell's PAW files differs from our DFT code's in HSE06 by −0.008 eV (−0.1%), and in DD-RSH-CAM by −0.008 eV (−0.1%).", "DD-RSH-CAM's share of exact exchange comes from the electronic permittivity in r²SCAN, and wasn't made self-consistent. Fitted to the screening in the random-phase approximation on r²SCAN's bands, its inverse range is 1.42 Å⁻¹.", "The search can still miss a lower structure. In 91 settled defects of a random sample, twelve further random starting structures at each charge that they held lowered the least energy at some Fermi level by over 0.1 eV in 11, in r²SCAN's first supercell. The median of those falls was 0.4 eV (17% of the gap), and the largest 1.9 eV. Counting unstable charges too, 27 of 424 states fell by over 0.1 eV. This record's values include no such further random structures.", "To scale any error here, 0.1 eV is 1.8% of this crystal's gap in HSE06. The tests and other runs of ours that the methods' notes cite mostly used earlier builds of the programs."], "on r²SCAN+rVV10": ["Aligned by the mean electrostatic potential, HSE06's valence-band top lies 0.55 eV below r²SCAN+rVV10's, and its conduction-band bottom 0.21 eV above r²SCAN+rVV10's, whose gap is 4.76 eV with the supercell's settings. Unless it is said below, a deep level stays put while those edges move, so its depth changes by that edge's shift.", "With r²SCAN+rVV10, VASP also relaxed the states that are stable or nearly so in a larger supercell, of 200 atoms whose images lie 12.5 Å apart, and corrected them likewise. That changed their energies by 0.00 eV at +1, −0.02 eV at 0 and −0.11 eV at −1. The results include those changes, while the structures and the relaxation that follows a capture are the first cell's. Any other charge takes the change of the nearest one that was repeated. Counting from the valence-band top, the first cell alone gave (+1/0) at 3.57 eV; (0/−1) at 3.77 eV.", "At a charge of +1, it has 4 N at 1.65 to 1.94 Å, where B had 3 N at 1.44 Å, and lies 0.8 Å off the site. At a charge of 0, with one unpaired electron and 52% of the atoms' spin on one Si, it has 3 N at 1.67 Å, where B had 3 N at 1.44 Å, and lies 0.6 Å off the site. At a charge of −1, it has 3 N at 1.73 Å, where B had 3 N at 1.44 Å, and lies 0.9 Å off the site.", "At a charge of 0 the defect can capture a hole from the valence-band top, which frees 3.56 eV. The atoms then move, by 5.3 amu^½ Å in mass-weighted distance, and give 1.81 eV to phonons, so the emission peaks at 1.74 eV. Of that relaxation, 0.16 eV is the correction for the cell's size, mostly for the ions' polarisation beyond it. The motion and its forces are only those within the cell. By the forces that set off that motion, the phonons' mean energy is 58 meV, and so the Huang–Rhys factor is 31. That makes the band 0.77 eV wide at half its height in the cold, and 0.85 eV at 300 K. The two states' parabolas cross 0.42 eV up, which is the classical barrier to capture without light. Any error in HSE06's gap passes into these energies. Stiff modes rule the phonons' mean energy, so the Huang–Rhys factor is a lower bound. In our tests of an earlier version of this method in GaN, emission peaks were 0.15 to 0.9 eV too low, or 4 to 26% of its gap.", "N₂ is taken as no richer than at 1000 K and 1 bar, and all else is at 0 K. With the Fermi level less than 0.38 eV above the valence-band top its energy is below zero, so it would form until it had pushed the Fermi level back.", "The supercell's shape and volume were held, and the strain around this Si reaches its images, so the formation energies may be too high or too low.", "The charge 0 is stable by only 0.06 eV, which is within this method's error, so it may not be stable at all. HSE06 often makes so wide a gap too narrow, by a few tenths of an eV or, in the widest, by over 2 eV, so levels may lie further from one edge or both than is given, and one just inside the true gap may be missed. The edges' error also passes into the formation energies of charged states, and of those with a shallow or localised carrier.", "The chemical potentials rest on energies at 0 K in r²SCAN+rVV10, by our DFT code, of the elements, the host and any competing phases, each relaxed within its symmetry and searched for lower magnetic states in small cells. Those phases were picked from lists of known and predicted crystals by earlier calculations and learned potentials' estimates, so one may have been missed. Unmeasured cells that seem to be only the host with a little of the guest weren't counted."], "on HSE06": ["Our DFT code then relaxed the perfect cell and three of the defect's structures in HSE06, on the same lattice but without dispersion forces. The perfect cell's atoms hardly moved. The valence-band top is the perfect cell's highest level, moved by HSE06's step from its k-point to the true top, and the gap of 5.5 eV is HSE06's by our DFT code.", "At each structure's end our DFT code searched for a lower electronic state, with the net spin free. The atoms were held in that search, so it can miss a state that is lower only once they have moved. For the states that count it found none more than 0.03 eV lower.", "With r²SCAN+rVV10, VASP also relaxed the states that are stable or nearly so in a larger supercell, of 200 atoms whose images lie 12.5 Å apart, and corrected them likewise. That changed their energies by 0.00 eV at +1, −0.02 eV at 0 and −0.11 eV at −1. HSE06 wasn't run in that cell, and its energies at those charges are given the same changes. Any other charge takes the change of the nearest one that was repeated.", "As the Fermi level rises through the gap, the defect's charge goes from +1 to 0, then −1. (+1/0) lies 3.67 eV above the valence-band top and 1.85 eV below the conduction-band bottom. (0/−1) lies 3.68 eV above the valence-band top and 1.83 eV below the conduction-band bottom.", "Counting from the valence-band top, the study from r²SCAN+rVV10's energies, in the same gap, has (+1/0) at 3.56 eV; (0/−1) at 3.68 eV.", "At a charge of +1, it has 4 N at 1.66 to 1.95 Å, where B had 3 N at 1.44 Å, and lies 0.8 Å off the site. At a charge of 0, with one unpaired electron and 51% of the atoms' spin on one Si, it has 3 N at 1.69 Å, where B had 3 N at 1.44 Å, and lies 0.6 Å off the site. At a charge of −1, it has 3 N at 1.74 Å, where B had 3 N at 1.44 Å, and lies 0.9 Å off the site.", "The defect's own relaxation in HSE06 gained 0.02 eV at +1, 0.03 eV at 0 and 0.03 eV at −1.", "At a charge of 0 the defect can capture a hole from the valence-band top, which frees 3.67 eV. The atoms then move, by 5.1 amu^½ Å in mass-weighted distance, and give 1.96 eV to phonons, so the emission peaks at 1.71 eV. Of that relaxation, 0.16 eV is the correction for the cell's size, mostly for the ions' polarisation beyond it. The motion and its forces are only those within the cell. By the forces that set off that motion, the phonons' mean energy is 63 meV, and so the Huang–Rhys factor is 31. That makes the band 0.83 eV wide at half its height in the cold, and 0.91 eV at 300 K. The two states' parabolas cross 0.37 eV up, which is the classical barrier to capture without light. Any error in HSE06's gap passes into these energies. Stiff modes rule the phonons' mean energy, so the Huang–Rhys factor is a lower bound. This hybrid's light, as it's calculated here, wasn't checked against measurement.", "The charge 0 is stable by only 0.01 eV, which is within this method's error, so it may not be stable at all. HSE06 often makes so wide a gap too narrow, by a few tenths of an eV or, in the widest, by over 2 eV, so levels may lie further from one edge or both than is given, and one just inside the true gap may be missed."], "on DD-RSH-CAM": ["Our DFT code then relaxed the perfect cell and three of the defect's structures in DD-RSH-CAM, on the same lattice but without dispersion forces. The perfect cell's atoms hardly moved. The valence-band top is the perfect cell's highest level, moved by DD-RSH-CAM's step from its k-point to the true top, and the gap of 6.7 eV is DD-RSH-CAM's by our DFT code. DD-RSH-CAM's share of exact exchange falls from 100% at short range to 26% at long range, which is the inverse of the crystal's electronic permittivity, and is half way between at 0.3 Å.", "At each structure's end our DFT code searched for a lower electronic state, with the net spin free. The atoms were held in that search, so it can miss a state that is lower only once they have moved. For the states that count it found none more than 0.03 eV lower.", "With r²SCAN+rVV10, VASP also relaxed the states that are stable or nearly so in a larger supercell, of 200 atoms whose images lie 12.5 Å apart, and corrected them likewise. That changed their energies by 0.00 eV at +1, −0.02 eV at 0 and −0.11 eV at −1. DD-RSH-CAM wasn't run in that cell, and its energies at those charges are given the same changes. Any other charge takes the change of the nearest one that was repeated.", "As the Fermi level rises through the gap, the defect's charge goes from +1 to 0, then −1. (+1/0) lies 4.35 eV above the valence-band top and 2.38 eV below the conduction-band bottom. (0/−1) lies 4.62 eV above the valence-band top and 2.11 eV below the conduction-band bottom.", "Counting from the valence-band top, the study from r²SCAN+rVV10's energies, in HSE06's gap of 5.5 eV, has (+1/0) at 3.56 eV; (0/−1) at 3.68 eV. That puts (+1/0) 1.96 eV and (0/−1) 1.83 eV below HSE06's conduction-band bottom.", "At a charge of +1, it has 4 N at 1.66 to 1.95 Å, where B had 3 N at 1.44 Å, and lies 0.8 Å off the site. At a charge of 0, with one unpaired electron and 51% of the atoms' spin on one Si, it has 3 N at 1.67 Å, where B had 3 N at 1.44 Å, and lies 0.5 Å off the site. At a charge of −1, it has 3 N at 1.74 Å, where B had 3 N at 1.44 Å, and lies 0.9 Å off the site.", "The defect's own relaxation in DD-RSH-CAM gained 0.03 eV at +1, 0.04 eV at 0 and 0.06 eV at −1.", "At a charge of 0 the defect can capture a hole from the valence-band top, which frees 4.35 eV. The atoms then move, by 5.1 amu^½ Å in mass-weighted distance, and give 1.92 eV to phonons, so the emission peaks at 2.43 eV. Of that relaxation, 0.17 eV is the correction for the cell's size, mostly for the ions' polarisation beyond it. The motion and its forces are only those within the cell. By the forces that set off that motion, the phonons' mean energy is 65 meV, and so the Huang–Rhys factor is 29. That makes the band 0.84 eV wide at half its height in the cold, and 0.90 eV at 300 K. The two states' parabolas cross 0.77 eV up, which is the classical barrier to capture without light. Any error in DD-RSH-CAM's gap passes into these energies. Stiff modes rule the phonons' mean energy, so the Huang–Rhys factor is a lower bound. This hybrid's light, as it's calculated here, wasn't checked against measurement."]}, "run_times": ["HSE06 single point, with a search for lower states, in our DFT code (96 atoms): 127 s on 8 vCPUs (AMD EPYC).", "HSE06 relaxation, with a search for lower states, in our DFT code, 2 runs (96 atoms): 59 to 491 s each on 8 vCPUs (AMD EPYC, Intel Xeon).", "HSE06 band edges of the host in our DFT code (4 atoms): 4 s on 16 vCPUs (AMD EPYC).", "HSE06 relaxation, with a search for lower states, in our DFT code, 2 runs (96 atoms): 14 to 15 s each on one H200.", "HSE06 relaxation, with a search for lower states, in our DFT code (96 atoms): 17 s on one H100.", "DD-RSH-CAM single point, with a search for lower states, in our DFT code (96 atoms): 214 s on 8 vCPUs (AMD EPYC).", "DD-RSH-CAM relaxation, with a search for lower states, in our DFT code, 2 runs (96 atoms): 92 to 446 s each on 8 vCPUs (AMD EPYC, Intel Xeon).", "DD-RSH-CAM band edges of the host in our DFT code (4 atoms): 5 s on 16 vCPUs (AMD EPYC).", "DD-RSH-CAM relaxation, with a search for lower states, in our DFT code, 2 runs (96 atoms): 27 to 28 s each on one H200.", "DD-RSH-CAM relaxation, with a search for lower states, in our DFT code (96 atoms): 25 s on one H100.", "HSE06 single point, with a search for lower states, in our DFT code (96 atoms): 12 s on one H200.", "DD-RSH-CAM single point, with a search for lower states, in our DFT code (96 atoms): 11 s on one H200.", "HSE06 single point of a reference in our DFT code, 2 runs (2 to 12 atoms): 13 to 19 s each on 8 vCPUs (AMD EPYC).", "r²SCAN+rVV10 single point, with a search for lower states, in our DFT code, 4 runs (96 atoms): 39 to 48 s each on 8 vCPUs (AMD EPYC).", "r²SCAN+rVV10 single point of a reference in our DFT code, 2 runs (2 to 12 atoms): 3 to 7 s each on 8 vCPUs (AMD EPYC).", "G₀W₀ of the host in our DFT code (4 atoms): 4 s on 32 vCPUs (AMD EPYC).", "G₀W₀ of a doped supercell in our DFT code, 2 runs (96 atoms): 60 to 172 s each on 16 vCPUs (AMD EPYC)."]}